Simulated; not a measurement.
{"formula": "SnIr2Se5", "space_group": "P2/m", "property": "band gap", "method": {"name": "HSE06, without phonons or spin–orbit coupling, but for the values that name the coupling", "program": "dft", "known_error": "In our tests on nine compounds of Pd, Pt or Ir without moments, none an oxide, fluoride or chloride, HSE06 missed the measured gap by 0.3 eV on average, either way."}, "notes": ["In our tests on eight semiconductors of Ru or Ir, HSE06's gaps were 0.3 eV wider than measured on average, and r²SCAN's were the nearer in six.", "The change that spin–orbit coupling makes to the gap is from HSE06 made self-consistent with it.", "Coordinates of k are in the reciprocal axes of the conventional cell."], "values": {"band_gap_eV": 1.12, "gap_type": "indirect", "valence_top_at": "zone-boundary point k = (0, 0, 0.5)", "conduction_bottom_at": "zone-boundary point k = (0.5, 0.5, −0.5)", "least_direct_gap_eV": 1.41, "least_direct_gap_at": "zone-boundary point k = (0, 0, 0.5)", "band_gap_with_spin_orbit_eV": 1.14, "least_direct_gap_with_spin_orbit_eV": 1.42}, "structure": {"cell": {"a": 7.687, "b": 3.765, "c": 12.606, "beta": 101.98}, "sites": [["Sn", "2m", 0.1663, 0, 0.3406], ["Ir", "2m", 0.2495, 0, 0.149], ["Ir", "2n", 0.2548, 0.5, 0.8486], ["Se", "2m", 0.1861, 0, 0.7129], ["Se", "2m", 0.3349, 0, 0.9727], ["Se", "2n", 0.0434, 0.5, 0.1051], ["Se", "2n", 0.2477, 0.5, 0.4754], ["Se", "2n", 0.4616, 0.5, 0.2211]], "relaxed_in": "r²SCAN+rVV10", "starting_structure": "a calculated one from the Materials Project"}, "ground_state": {"method": "r²SCAN+rVV10", "program": "dft", "energy_above_hull_meV_per_atom": 0, "band_gap_eV": 0.66, "band_gap_with_spin_orbit_eV": 0.68, "magnetic_order": "none"}, "run_times": {"this_property": ["HSE06 single point with band energies, 2 runs (16 atoms): 29 s (15 k-points, bands at 2 k-points) and 87 s (48 k-points, bands at 6 k-points) on 16 vCPUs (AMD EPYC).", "HSE06 single point (16 atoms, 48 k-points): 4.4 min on 16 vCPUs (AMD EPYC).", "HSE06+SOC single point with band energies (16 atoms, 15 k-points, bands at 2 k-points): 2.4 min on 32 vCPUs (AMD EPYC).", "Together these used 3.0 vCPU-hours."]}}